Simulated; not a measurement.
{"material": "P2₁3 PdGa(100) on Fm-3m ScS(100)", "family": "joints between two conductors", "design": {"substrate": "ScS", "film": "PdGa", "fit": 1}, "method": "One abrupt interface between two stoichiometric slabs in vacuum, at 0 K, with the film strained to the substrate. Indices are on the axes of each space group's standard setting. Each crystal was relaxed beforehand in r²SCAN+rVV10 in VASP. The learned potential PET-MAD ranked its faces and endings, and with D3 chose the arrangement, and but for magnetic metals and some other magnets set the film's thinning and inner displacements and each slab's far face, which DFT holds as they are. r²SCAN+rVV10 in our DFT code (PAW, 480 eV, dipole correction) relaxed up to 6 Å on each side of the interface, and the same atoms of each slab alone, for up to three pairs of endings. The values are those of the pair with the highest work of separation less the cost of its two cuts, which is the potential's less what the bare slabs gain in DFT.", "check_against_measurements": {"summary": "The works were compared with published values for 30 pairs. The 6 pairs of solid elements, whose values rest on estimated surface energies, were 0.27 J/m² off (root mean square), but the 24 of a metal on a carbide, nitride or boride, mostly measured as liquid drops and then raised by 28% (the median by which the solid metals' calculated surface energies exceed their liquids' measured surface tensions), were 1.3 J/m² too high on average, and their differences hardly beat predicting none (1.15 against 1.26 J/m²). The work functions of 41 faces, nearly all of elements, were 0.31 eV off, and 0.11 eV too low on average. Works between other compounds, and the distance, are unchecked. About a fifth of the library was added after this comparison: most of its magnets, ordered alloys and semimetals, every crystal of over 24 atoms, and those with Pr, Nd or a noble gas.", "properties": {"work of separation": {"bar": "missed, with an error in a change of 1.18 J/m², against a bar of 0.45 and 1.44 for predicting no change", "least_change_taken_as_resolved": "1.45 J/m²"}, "contact potential": {"bar": "missed, with an error in a change of 0.41 eV, against a bar of 0.30 and 0.82 for predicting no change", "least_change_taken_as_resolved": "0.45 eV"}}}, "warnings": ["Nothing tests how far the two crystals would react in time, or whether this interface could be grown. Other faces, endings or oxygen contents can give very different values."], "substrate": {"formula": "ScS", "space_group": "Fm-3m", "lattice_lengths_A": [5.205, 5.205, 5.205], "face": "(100)", "cells_in_the_ending": 1, "outer_planes_before_relaxing": "ScS, ScS at 2.6 Å", "on_the_relaxed_bare_face": "each element's outermost atom lies at a depth of 0.0 Å for S and 0.4 Å for Sc", "bare_work_function_eV": 2.79}, "film": {"formula": "PdGa", "space_group": "P2_13", "lattice_lengths_A": [4.889, 4.889, 4.889], "face": "(100)", "cells_in_the_ending": 1, "outer_planes_before_relaxing": "PdGa, PdGa at 1.0 Å, PdGa at 2.5 Å", "on_the_relaxed_bare_face": "each element's outermost atom lies at a depth of 0.0 Å for Ga and 0.0 Å for Pd", "note": "The lattice lengths are the unstrained crystal's, and the bare levels the strained film's.", "bare_work_function_eV": 4.58}, "fit": "5 cells of PdGa(100) on 9 of ScS(100), with [02-1] along [011], in 121.9 Å² and 190 atoms; the film is strained by +1.0% and +1.0% in the plane and −0.9% along its normal", "values": {"work_of_separation_J_per_m2": 1.32, "shortest_distance_across_A": 2.52, "contact_potential_eV": 1.79}, "standard_errors": {}, "definitions": {"work_of_separation_J_per_m2": "The energy to part the interface into two relaxed slabs, with the film still strained.", "shortest_distance_across_A": "The shortest distance between an atom of the substrate and one of the film.", "contact_potential_eV": "The film's work function less the substrate's, on the bare faces that join."}, "search": ["the learned potential PET-MAD, with D3's dispersion, relaxed 32 placings, and has a work of separation of 1.55 J/m² for this one", "ScS ends, before relaxing and in one cell of its face, in ScS, ScS at 2.6 Å", "PdGa ends, before relaxing and in one cell of its face, in PdGa, PdGa at 1.0 Å, PdGa at 2.5 Å", "PdGa is chiral, and the search may have laid it in either hand"], "other_endings": [], "bonding": "shortest distance across 2.52 Å (Pd–Sc, the film's atom first); contacts within 1.17 times their covalent radii and 0.7 Å of both atoms' shortest: Pd–Sc 10.7 per nm² at 2.52–3.38 Å, Pd–S 2.5 per nm² at 2.54–2.82 Å, Ga–Sc 7.4 per nm² at 2.79–3.24 Å", "structure": {"cell_A": [[11.041, 0.0, 0.0], [0.0, 11.041, 0.0], [0.0, 0.0, 38.4]], "symbols": "Sc S Sc S Sc S Sc S Sc S Sc S Sc S Sc S Sc S Sc S Sc S Sc S Sc S Sc S Sc S Sc S Sc S Sc S Sc S Sc S Sc S Sc S Sc S Sc S Sc S Sc S Sc S Sc S Sc S Sc S Sc S Sc S Sc S Sc S Sc S Sc S Sc S Sc S Sc S Sc S Sc S Sc S Sc S Sc S Sc S Pd Ga Ga Pd Pd Ga Ga Pd Pd Ga Ga Pd Pd Ga Ga Pd Pd Ga Ga Pd Pd Ga Ga Pd Pd Ga Ga Pd Pd Ga Ga Pd Pd Ga Ga Pd Pd Ga Ga Pd Pd Ga Ga Pd Pd Ga Ga Pd Pd Ga Ga Pd Pd Ga Ga Pd Pd Ga Ga Pd Pd Ga Ga Pd Pd Ga Ga Pd Pd Ga Ga Pd Pd Ga Ga Pd Pd Ga Ga Pd Pd Ga Ga Pd Pd Ga Ga Pd Pd Ga Ga Pd Pd Ga Ga Pd Pd Ga Ga Pd", "substrate_atoms": 90, "positions_from_the_learned_potential_A": [[11.04, 11.04, 7.77], [1.84, 1.84, 7.46], [1.84, 1.84, 10.15], [11.04, 11.04, 10.23], [0.0, 0.0, 12.77], [1.84, 1.84, 12.77], [1.82, 1.85, 15.32], [11.03, 11.03, 15.42], [0.07, 10.98, 18.09], [1.81, 1.85, 17.88], [11.04, 3.68, 7.77], [1.84, 5.52, 7.46], [1.84, 5.52, 10.15], [11.04, 3.68, 10.23], [-0.0, 3.68, 12.77], [1.84, 5.52, 12.77], [1.84, 5.52, 15.34], [11.03, 3.68, 15.45], [10.97, 3.59, 18.51], [1.84, 5.48, 17.95], [11.04, 7.36, 7.77], [1.84, 9.2, 7.46], [1.84, 9.2, 10.15], [11.04, 7.36, 10.23], [-0.0, 7.36, 12.77], [1.84, 9.2, 12.77], [1.86, 9.2, 15.32], [0.0, 7.37, 15.45], [0.05, 7.33, 18.23], [1.93, 9.18, 17.85], [3.68, 11.04, 7.77], [5.52, 1.84, 7.46], [5.52, 1.84, 10.15], [3.68, 11.04, 10.23], [3.68, -0.0, 12.77], [5.52, 1.84, 12.77], [5.54, 1.85, 15.32], [3.68, 0.02, 15.41], [3.67, 0.04, 18.13], [5.56, 1.84, 17.86], [3.68, 3.68, 7.77], [5.52, 5.52, 7.46], [5.52, 5.52, 10.15], [3.68, 3.68, 10.23], [3.68, 3.68, 12.77], [5.52, 5.52, 12.77], [5.51, 5.53, 15.34], [3.67, 3.68, 15.39], [3.69, 3.72, 18.01], [5.46, 5.58, 17.93], [3.68, 7.36, 7.77], [5.52, 9.2, 7.46], [5.52, 9.2, 10.15], [3.68, 7.36, 10.23], [3.68, 7.36, 12.77], [5.52, 9.2, 12.77], [5.52, 9.21, 15.3], [3.68, 7.36, 15.4], [3.67, 7.38, 18.73], [5.53, 9.26, 17.84], [7.36, 11.04, 7.77], [9.2, 1.84, 7.46], [9.2, 1.84, 10.15], [7.36, 11.04, 10.23], [7.36, -0.0, 12.77], [9.2, 1.84, 12.77], [9.19, 1.85, 15.33], [7.37, 11.04, 15.41], [7.37, 0.06, 18.65], [9.16, 1.82, 17.92], [7.36, 3.68, 7.77], [9.2, 5.52, 7.46], [9.2, 5.52, 10.15], [7.36, 3.68, 10.23], [7.36, 3.68, 12.77], [9.2, 5.52, 12.77], [9.21, 5.53, 15.33], [7.36, 3.7, 15.43], [7.29, 3.72, 18.18], [9.22, 5.52, 17.9], [7.36, 7.36, 7.77], [9.2, 9.2, 7.46], [9.2, 9.2, 10.15], [7.36, 7.36, 10.23], [7.36, 7.36, 12.77], [9.2, 9.2, 12.77], [9.2, 9.2, 15.36], [7.36, 7.36, 15.43], [7.33, 7.4, 18.12], [9.18, 9.2, 17.98], [3.64, 8.43, 30.89], [1.76, 10.2, 30.94], [1.38, 7.4, 30.28], [10.51, 9.18, 30.07], [1.21, 0.13, 28.58], [3.21, 9.39, 28.59], [10.11, 10.08, 27.72], [1.02, 8.34, 27.65], [3.69, 8.54, 26.25], [1.71, 10.35, 26.19], [1.42, 7.44, 25.32], [10.5, 9.19, 25.27], [1.2, 0.16, 23.81], [3.19, 9.42, 23.79], [10.07, 10.1, 22.9], [1.01, 8.4, 22.91], [3.73, 8.48, 21.44], [1.7, 10.34, 21.14], [1.48, 7.54, 20.61], [10.47, 9.25, 20.45], [5.85, 4.02, 30.89], [3.97, 5.78, 30.94], [3.59, 2.98, 30.28], [1.68, 4.76, 30.07], [3.41, 6.75, 28.58], [5.42, 4.97, 28.59], [1.28, 5.66, 27.72], [3.23, 3.92, 27.65], [5.89, 4.12, 26.25], [3.92, 5.94, 26.19], [3.64, 3.03, 25.32], [1.67, 4.78, 25.26], [3.42, 6.79, 23.84], [5.4, 4.98, 23.78], [1.29, 5.69, 22.86], [3.23, 3.94, 22.9], [5.93, 4.09, 21.41], [3.95, 5.86, 21.31], [3.75, 2.85, 20.64], [1.78, 4.72, 20.43], [10.26, 6.22, 30.89], [8.39, 7.99, 30.94], [8.01, 5.19, 30.28], [6.1, 6.97, 30.07], [7.83, 8.96, 28.58], [9.83, 7.18, 28.59], [5.69, 7.87, 27.72], [7.64, 6.13, 27.65], [10.31, 6.33, 26.25], [8.33, 8.14, 26.19], [8.07, 5.21, 25.34], [6.1, 6.95, 25.29], [7.86, 8.98, 23.81], [9.84, 7.19, 23.79], [5.69, 7.85, 22.97], [7.68, 6.12, 22.93], [10.35, 6.4, 21.38], [8.34, 8.1, 21.26], [8.18, 5.2, 20.61], [6.17, 6.88, 20.55], [1.43, 1.81, 30.89], [10.6, 3.58, 30.94], [10.21, 0.77, 30.28], [8.3, 2.56, 30.07], [10.04, 4.54, 28.58], [1.0, 2.76, 28.59], [7.9, 3.45, 27.72], [9.85, 1.71, 27.65], [1.48, 1.92, 26.25], [10.54, 3.73, 26.19], [10.26, 0.81, 25.33], [8.3, 2.56, 25.28], [10.07, 4.59, 23.81], [0.97, 2.77, 23.8], [7.89, 3.45, 22.93], [9.84, 1.73, 22.9], [1.49, 1.91, 21.45], [10.6, 3.77, 21.35], [10.31, 0.81, 20.64], [8.37, 2.62, 20.51], [8.05, 10.64, 30.89], [6.18, 1.37, 30.94], [5.8, 9.61, 30.28], [3.89, 0.35, 30.07], [5.62, 2.33, 28.58], [7.62, 0.55, 28.59], [3.48, 1.24, 27.72], [5.44, 10.54, 27.65], [8.1, 10.75, 26.25], [6.13, 1.52, 26.19], [5.86, 9.62, 25.35], [3.88, 0.35, 25.3], [5.64, 2.35, 23.82], [7.61, 0.56, 23.8], [3.46, 1.26, 22.97], [5.47, 10.52, 22.97], [8.04, 10.73, 21.37], [6.16, 1.51, 21.24], [5.9, 9.46, 20.61], [4.01, 0.2, 20.66]], "relaxed_positions_A": [[11.04, 11.04, 7.77], [1.84, 1.84, 7.46], [1.84, 1.84, 10.15], [11.04, 11.04, 10.23], [0.0, 0.0, 12.77], [1.84, 1.84, 12.77], [1.83, 1.84, 15.33], [11.04, 11.04, 15.39], [0.05, 10.99, 18.03], [1.82, 1.84, 17.88], [11.04, 3.68, 7.77], [1.84, 5.52, 7.46], [1.84, 5.52, 10.15], [11.04, 3.68, 10.23], [0.0, 3.68, 12.77], [1.84, 5.52, 12.77], [1.85, 5.5, 15.37], [11.03, 3.68, 15.43], [10.99, 3.57, 18.56], [1.84, 5.47, 17.98], [11.04, 7.36, 7.77], [1.84, 9.2, 7.46], [1.84, 9.2, 10.15], [11.04, 7.36, 10.23], [0.0, 7.36, 12.77], [1.84, 9.2, 12.77], [1.83, 9.21, 15.35], [0.01, 7.36, 15.44], [0.07, 7.34, 18.26], [1.93, 9.19, 17.88], [3.68, 11.04, 7.77], [5.52, 1.84, 7.46], [5.52, 1.84, 10.15], [3.68, 11.04, 10.23], [3.68, 0.0, 12.77], [5.52, 1.84, 12.77], [5.53, 1.86, 15.33], [3.69, 0.01, 15.4], [3.7, 0.05, 18.2], [5.56, 1.83, 17.87], [3.68, 3.68, 7.77], [5.52, 5.52, 7.46], [5.52, 5.52, 10.15], [3.68, 3.68, 10.23], [3.68, 3.68, 12.77], [5.52, 5.52, 12.77], [5.53, 5.53, 15.36], [3.69, 3.67, 15.37], [3.68, 3.69, 17.98], [5.45, 5.57, 17.94], [3.68, 7.36, 7.77], [5.52, 9.2, 7.46], [5.52, 9.2, 10.15], [3.68, 7.36, 10.23], [3.68, 7.36, 12.77], [5.52, 9.2, 12.77], [5.54, 9.19, 15.32], [3.68, 7.36, 15.39], [3.65, 7.38, 18.76], [5.53, 9.25, 17.86], [7.36, 11.04, 7.77], [9.2, 1.84, 7.46], [9.2, 1.84, 10.15], [7.36, 11.04, 10.23], [7.36, 0.0, 12.77], [9.2, 1.84, 12.77], [9.2, 1.84, 15.37], [7.37, 11.04, 15.4], [7.39, 0.06, 18.63], [9.17, 1.82, 17.96], [7.36, 3.68, 7.77], [9.2, 5.52, 7.46], [9.2, 5.52, 10.15], [7.36, 3.68, 10.23], [7.36, 3.68, 12.77], [9.2, 5.52, 12.77], [9.19, 5.53, 15.34], [7.36, 3.69, 15.42], [7.3, 3.72, 18.14], [9.23, 5.51, 17.91], [7.36, 7.36, 7.77], [9.2, 9.2, 7.46], [9.2, 9.2, 10.15], [7.36, 7.36, 10.23], [7.36, 7.36, 12.77], [9.2, 9.2, 12.77], [9.22, 9.19, 15.37], [7.37, 7.36, 15.41], [7.34, 7.38, 18.08], [9.19, 9.2, 17.97], [3.62, 8.45, 30.91], [1.74, 10.22, 30.96], [1.36, 7.42, 30.29], [10.49, 9.2, 30.09], [1.19, 0.14, 28.59], [3.19, 9.4, 28.6], [10.09, 10.09, 27.74], [1.0, 8.35, 27.67], [3.67, 8.56, 26.27], [1.69, 10.37, 26.21], [1.4, 7.46, 25.34], [10.48, 9.19, 25.28], [1.15, 0.17, 23.84], [3.18, 9.43, 23.79], [10.04, 10.1, 22.94], [1.0, 8.43, 22.9], [3.75, 8.48, 21.44], [1.7, 10.33, 21.19], [1.5, 7.48, 20.65], [10.49, 9.21, 20.47], [5.83, 4.03, 30.91], [3.95, 5.8, 30.96], [3.57, 3.0, 30.29], [1.66, 4.78, 30.09], [3.39, 6.77, 28.59], [5.4, 4.99, 28.6], [1.26, 5.68, 27.74], [3.21, 3.94, 27.67], [5.87, 4.14, 26.27], [3.9, 5.95, 26.21], [3.61, 3.06, 25.34], [1.64, 4.78, 25.26], [3.38, 6.81, 23.87], [5.41, 4.99, 23.77], [1.27, 5.69, 22.89], [3.21, 3.97, 22.88], [5.93, 4.07, 21.41], [3.98, 5.89, 21.36], [3.76, 2.81, 20.67], [1.8, 4.7, 20.4], [10.24, 6.24, 30.91], [8.37, 8.01, 30.96], [7.99, 5.21, 30.29], [6.08, 6.99, 30.09], [7.81, 8.98, 28.59], [9.81, 7.2, 28.6], [5.67, 7.89, 27.74], [7.62, 6.14, 27.67], [10.29, 6.35, 26.27], [8.31, 8.16, 26.21], [8.04, 5.23, 25.36], [6.08, 6.95, 25.3], [7.81, 9.0, 23.84], [9.83, 7.21, 23.78], [5.65, 7.87, 23.0], [7.66, 6.16, 22.92], [10.36, 6.38, 21.39], [8.36, 8.11, 21.28], [8.18, 5.15, 20.65], [6.19, 6.87, 20.54], [1.41, 1.82, 30.91], [10.58, 3.59, 30.96], [10.19, 0.79, 30.29], [8.29, 2.57, 30.09], [10.02, 4.56, 28.59], [0.98, 2.78, 28.6], [7.88, 3.47, 27.74], [9.83, 1.73, 27.67], [1.46, 1.93, 26.27], [10.52, 3.74, 26.21], [10.23, 0.83, 25.35], [8.28, 2.55, 25.28], [10.01, 4.61, 23.83], [0.96, 2.79, 23.8], [7.87, 3.45, 22.95], [9.84, 1.78, 22.89], [1.48, 1.91, 21.45], [10.61, 3.79, 21.37], [10.35, 0.75, 20.66], [8.38, 2.59, 20.46], [8.04, 10.66, 30.91], [6.16, 1.38, 30.96], [5.78, 9.62, 30.29], [3.87, 0.36, 30.09], [5.6, 2.35, 28.59], [7.6, 0.57, 28.6], [3.46, 1.26, 27.74], [5.42, 10.56, 27.67], [8.08, 10.77, 26.27], [6.11, 1.54, 26.21], [5.84, 9.64, 25.38], [3.86, 0.35, 25.3], [5.58, 2.37, 23.83], [7.62, 0.58, 23.79], [3.4, 1.29, 23.03], [5.47, 10.57, 22.97], [8.09, 10.73, 21.37], [6.2, 1.51, 21.27], [5.94, 9.45, 20.67], [3.98, 0.19, 20.7]], "largest_force_eV_per_A": 0.025}, "run_times": ["structure search with the learned potential PET-MAD and D3 (190 atoms): 250 s on 16 vCPUs (AMD EPYC).", "r²SCAN+rVV10 relaxation of a slab in our DFT code, 3 runs (90 to 190 atoms): 119 to 993 s each on 16 vCPUs (Intel Xeon).", "r²SCAN+rVV10 single point of a slab in our DFT code (190 atoms): 310 s on 60 vCPUs (Intel Xeon).", "r²SCAN+rVV10 single point of a slab in our DFT code, 2 runs (90 to 100 atoms): 195 to 389 s each on 16 vCPUs (Intel Xeon)."]}